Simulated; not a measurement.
{"property": "capture of carriers at a defect's level", "host": "monoclinic HfO₂", "formula": "HfO2", "space_group": "P2_1/c", "defect": "W on a site of Hf next to a vacancy of O", "symbol": "W_Hf–v_O", "level": "(+2/+1)", "lies_on": "site 2 of O's 2 kinds (3 Hf at a mean 2.08 Å in the crystal)", "method": "Every value is calculated by DFT, and not measured, in our plane-wave PAW DFT code. Each is under its method's name: the screened hybrid HSE06; DD-r²SCAN, which is r²SCAN with a share of 1/ε∞ = 0.22 of unscreened exact exchange; the middle-range hybrid HISS; or plain r²SCAN, whose gap is too narrow. The cell has 144 sites, on r²SCAN's lattice, with one mean-value k-point and smooth cutoffs centred on 510 eV (HSE06 and HISS) and 540 eV (DD-r²SCAN and r²SCAN). Each charge's start came from a search of many sites, shapes and spins in r²SCAN and HSE06, on an earlier build. HSE06 relaxed those starts. To find two states that a downhill path joins, one charge's structure is then given the other charge and relaxed. Each method relaxed both states at those spins, and followed each along the line through the minima, with closed shells kept unpolarised. Lower electronic states were searched for at both minima's structures, and not at the other points. The points take a looser SCF tolerance than the default, which moved a test's energy by under 0.2 meV. Where the carrier leaves its orbital on the defect, the difference of the two curves is extended as a straight line. Levels have Kumagai and Oba's correction (Phys. Rev. B 89, 195205), and count from that method's own band edges. The ions beyond the cell are added, as a second vibration that a point charge displaces, to the relaxation energies, Huang–Rhys factors, light, barriers and cross-sections. Cross-sections follow Alkauskas, Yan and Van de Walle (Phys. Rev. B 90, 075202), on each method's anharmonic curves. All take HSE06's electron–phonon coupling with the bands within 26 meV of the edge, uncorrected for the cell's charge, and a point charge's Sommerfeld factor at HSE06's harmonic mean mass. That analysis is by our own code. There is no spin–orbit coupling, dispersion term, vibrational entropy or narrowing of the gap by vibrations.", "lab_check": {"result": "This kind missed most of the marks that were set before it was compared with measurements. Only its levels passed. The figures are HSE06's, mostly for Si, Ge and GaN, and no gate oxide or silicon nitride was checked.", "levels": "Passed in HSE06 and DD-r²SCAN, and missed in the other two. 55 of 57 were found, and missed by 0.13 eV on average (10% of the gap), and by up to 0.67. DD-r²SCAN's missed by 0.13, HISS's by 0.18 and r²SCAN's by 0.28. Differences within a host missed by 0.14 eV, which is 90% of their mean size, though those over 0.2 eV had the right sign in 93% of pairs. The only three in oxides (Ga₂O₃ and ZnO) were all about 0.4 eV too shallow (34 to 71% of their depth). HSE06's gaps of GaN and AlN are 8% too narrow, and the other hybrids' 5 to 16% too wide. Oxides' gaps may be further off.", "relaxation_energies": "Missed. 20 were too large by 0.17 eV on average (53% of the measured mean), as an offset and not a factor, and the other hybrids' were larger still. In GaN about 0.07 eV of that comes from how the measured ones are defined. Changes within a host were good to 28%, and those over 0.1 eV had the right sign in 96% of pairs. Ten phonon energies were 37% too low, largely as they leave out the ions beyond the cell.", "light": "Missed. All 16 energies were too low, by 0.45 eV on average (17%; DD-r²SCAN's missed by 12% and HISS's by 11%) and by up to 1.3 in ZnO, though changes over 0.2 eV within a host all had the right sign. Ten widths in GaN were within 11% on average, but their order was unreliable.", "cross_sections": "Missed badly. 30 of 44 got a value. The 16 that release under three times their relaxation energy were off by a median factor of 10, and by up to 10⁵. The other 14 were off by a median factor of about 6,000, and by up to 10¹⁰ or more, nearly all too low, as were all 7 at attractive centres.", "barriers": "Missed. The cross-sections' own had a value for only 11, which missed by 0.02 eV on average, or as much as their size. Of the 16 classical barriers on the curves, 8 were under 0.1 eV, and the rest were 0.12 to 2.3 eV. So a high barrier or a small cross-section here doesn't show that the real capture is slow."}, "known_error": "A random sample, of 69 levels of 25 defects, was repeated in HSE06 in a cell about twice as large, at one k-point. In gaps over 2 eV the levels moved by 0.3% of the gap on average, the relaxation energies by 1.5% of their mean and the barriers by 5% of theirs. In narrower gaps those were 1.3%, 7% and 27%, the last mostly in a few cases. Cross-sections typically moved under twofold, but at worst by over 10⁵ (in Ge). By the later, fuller set of those repeats, about one in nine distances between the minima, and one in seven Huang–Rhys factors, moved by 10% or more. Searching 26 crossings in all coordinates changed their barriers by about 20% of their mean, and lowered 5 by over 0.1 eV. In a small cell, VASP's HSE06 repeated 172 sums of the two relaxation energies to 0.3% of their mean in the wider gaps, and to 0.5% in the narrower. In one more it ended in another electronic state, and was 55% higher. A barrier that rests on an extended curve is rough. Searching 61 defects again, with three times the random moves, found a lower state at 7 of their 183 stable charges (4%).", "definitions": "Q is the mass-weighted distance along the straight line from the higher charge's minimum (x = 0) to the lower's (x = 1). A charge's relaxation energy is its energy at the other's structure above its own minimum. Its phonon energy is from the cell's curvature along Q about that minimum, and its Huang–Rhys factor counts the phonons in its relaxation. A barrier on the curves is the least classical energy at which the two states meet, with the carrier at its band's edge. Tunnelling or a crossing off the line can make a real activation energy far lower, and a repulsive centre's field adds to it. Marcus's is (released − λ)²/4λ, for the mean relaxation energy λ, where the two are within twofold. A capture is inverted if it releases more than the final charge's relaxation energy. Light's energies are vertical ones, between the level and that band's edge. They're given where they lie in the gap and both charges keep the carrier on the defect, and don't show that it glows. A width is at half height, for a Gaussian. It takes one vibration along the line for all those in the cell, and so is narrower than they would give wherever soft and stiff ones both take part. A cross-section is for direct capture by many phonons alone, into one final structure, and is the coefficient over √(3kT/m), with the density-of-states mass. It leaves out capture through excited or hydrogen-like states, other vibrations, Auger capture and light, so a real one can be far larger. The carrier is taken to be in its band, though many oxides trap holes by themselves. A host's atom between the sites, with an empty site beside it, has sometimes just swung aside by about 1 Å, with its bonds whole. A small v is a vacancy.", "notes_with_values_in_HSE06_unless_they_name_another_method": ["In this host HSE06 traps a hole with no defect, about 0.11 eV from its band's edge. So a defect binds one only by as much as its level is deeper than that.", "Some of these results are doubtful; see the notes after them."], "band_gap_eV": {"HSE06": 5.72, "DD-r²SCAN": 6.58, "HISS": 6.58, "r²SCAN": 4.59}, "level_above_valence_band_eV": {"HSE06": 3.4, "DD-r²SCAN": 3.85, "HISS": 4.04, "r²SCAN": 2.61}, "distance_between_the_minima_u½Å": {"HSE06": 3.84, "DD-r²SCAN": 3.43, "HISS": 3.65, "r²SCAN": 3.48}, "longest_move_of_an_atom_Å": {"HSE06": 0.17, "DD-r²SCAN": 0.17, "HISS": 0.19, "r²SCAN": 0.15}, "part_of_each_relaxation_energy_from_ions_beyond_the_cell_eV": 0.28, "states": [{"charge": 2, "net_spin_μB": 2, "structure_in_HSE06": "One W lies on a 7-fold site of Hf, with 6 O at 1.92 to 2.22 Å. A 3-fold site of O is empty, 2.22 Å from the W.", "relaxation_energy_eV": {"HSE06": 1.01, "DD-r²SCAN": 0.96, "HISS": 1.02, "r²SCAN": 0.93}, "phonon_energy_meV": {"HSE06": 20, "DD-r²SCAN": 22, "HISS": 22, "r²SCAN": 21}, "Huang_Rhys_factor": {"HSE06": 40.0, "DD-r²SCAN": 34.0, "HISS": 37.0, "r²SCAN": 34.0}}, {"charge": 1, "net_spin_μB": 1, "structure_in_HSE06": "One W lies on a 7-fold site of Hf, with 6 O at 1.91 to 2.24 Å. A 3-fold site of O is empty, 2.10 Å from the W.", "relaxation_energy_eV": {"HSE06": 0.98, "DD-r²SCAN": 1.01, "HISS": 1.11, "r²SCAN": 0.88}, "phonon_energy_meV": {"HSE06": 21, "DD-r²SCAN": 23, "HISS": 23, "r²SCAN": 21}, "Huang_Rhys_factor": {"HSE06": 37.0, "DD-r²SCAN": 35.0, "HISS": 40.0, "r²SCAN": 32.0}}], "electron_capture": {"reaction": "W_Hf–v_O(+2) + e⁻ → W_Hf–v_O(+1)", "centre": "attractive", "energy_released_eV": {"HSE06": 2.32, "DD-r²SCAN": 2.73, "HISS": 2.54, "r²SCAN": 1.98}, "barrier_rests_on_an_extended_curve_in": "HISS", "Marcus's_barrier_eV": {"HSE06": 0.45, "DD-r²SCAN": 0.77, "HISS": 0.51, "r²SCAN": 0.32}, "emitted_light_eV": {"HSE06": 1.35, "DD-r²SCAN": 1.72, "HISS": 1.43, "r²SCAN": 1.1}, "its_width_at_0_K_eV": {"HSE06": 0.45, "DD-r²SCAN": 0.47, "HISS": 0.49, "r²SCAN": 0.44}, "absorbed_light_that_frees_the_carrier_eV": {"HSE06": 3.33, "DD-r²SCAN": 3.68, "HISS": 3.55, "r²SCAN": 2.91}, "doubts_on_the_cross_section": "An attractive centre often captures much faster through its hydrogen-like states.", "direct_multiphonon_cross_section_at_300_K_cm²": {"HSE06": 1.7e-20, "DD-r²SCAN": 7.2e-23, "HISS": 1.4e-20, "r²SCAN": 2.4e-19}, "its_range_among_the_hybrids_in_decades": 2.4, "in_HSE06": {"coupling_eV_per_u½Å": 0.0012, "coupling_taken_at": "W_Hf–v_O(+1)", "Sommerfeld_factor_at_300_K": 21.0, "coefficient_at_300_K_cm³_per_s": 1.6e-13, "cross_section_cm²": {"150 K": 2.8e-21, "450 K": 9.2e-20}, "its_activation_energy_near_300_K_eV": 0.1}}, "hole_capture": {"reaction": "W_Hf–v_O(+1) + h⁺ → W_Hf–v_O(+2)", "centre": "repulsive", "energy_released_eV": {"HSE06": 3.4, "DD-r²SCAN": 3.85, "HISS": 4.04, "r²SCAN": 2.61}, "Marcus's_barrier_eV": {"HSE06": 1.46, "DD-r²SCAN": 2.1, "HISS": 2.08, "r²SCAN": 0.8}, "emitted_light_eV": {"HSE06": 2.39, "DD-r²SCAN": 2.9, "HISS": 3.02, "r²SCAN": 1.68}, "its_width_at_0_K_eV": {"HSE06": 0.47, "DD-r²SCAN": 0.46, "HISS": 0.46, "r²SCAN": 0.46}, "absorbed_light_that_frees_the_carrier_eV": {"HSE06": 4.37, "DD-r²SCAN": 4.86, "HISS": 5.15, "r²SCAN": 3.49}, "doubts_on_the_cross_section": "In HSE06 the capture releases over three times its relaxation energy, where one vibration gives far too little, and other routes usually take over. The coupling along the line is very weak, as it is where symmetry forbids it, so other vibrations, or a band just past the edge, may carry the capture.", "direct_multiphonon_cross_section_at_300_K_cm²": {"HSE06": "under 1e-24", "DD-r²SCAN": "under 1e-24", "HISS": "under 1e-24", "r²SCAN": "under 1e-24"}, "in_HSE06": {"coupling_eV_per_u½Å": 0.0012, "coupling_taken_at": "W_Hf–v_O(+2)", "Sommerfeld_factor_at_300_K": 0.0014}}, "agreement_between_methods": {"the_level_lies": {"in the gap's upper half": "HSE06, DD-r²SCAN, HISS and r²SCAN"}, "the_lower_barrier_on_the_curves_is": {"the electron's": "HSE06, DD-r²SCAN, HISS and r²SCAN"}, "the_electron's_capture_is": {"inverted": "HSE06, DD-r²SCAN, HISS and r²SCAN"}, "the_hole's_capture_is": {"inverted": "HSE06, DD-r²SCAN, HISS and r²SCAN"}, "range_of_λ_among_the_hybrids_as_percent_of_its_mean": 8}, "atoms_in_HSE06": {"orbital_that_takes_the_carrier": "By Löwdin's projections at x = 0.5 and one k-point, which can make like atoms differ, it has 34% on W1 (mostly d), 26% on Hf1 (mostly d) and 16% on Hf2 (mostly d), and 2% on the half of the atoms that is furthest from the defect.", "bonds_and_near_distances_that_change_most_Å_from_+2_to_+1": ["Hf1–Hf2 4.253 → 3.977", "Hf2–W1 3.675 → 3.427", "Hf1–W1 3.484 → 3.261", "Hf3–O4 2.339 → 2.218", "O12–Hf2 2.037 → 2.150", "Hf1–O11 2.142 → 2.250", "O3–W1 2.013 → 2.118", "Hf1–O10 2.032 → 2.099", "O5–W1 2.169 → 2.235"], "shortest_distances_between_a_vacancy's_neighbours_Å": ["Hf–W 3.48 → 3.26 (3.31 in the perfect crystal)", "Hf–W 3.67 → 3.43 (3.41 in the perfect crystal)", "Hf–Hf 4.25 → 3.98 (3.91 in the perfect crystal)"], "columns": "atom | place at x = 0, in Å from the defect's middle | move to x = 1, in Å | moments at x = 0 and 1, in μB | Bader charges likewise", "nearest_atoms": ["W1 | -0.37 -0.34 -0.99 | 0.04 0.06 0.10 | 1.40 0.97 | 2.46 2.06", "O1 | 0.76 1.12 -1.55 | 0.00 0.04 0.00 | 0.04 0.03 | -1.29 -1.29", "O2 | 1.27 -1.37 -0.54 | 0.00 -0.01 -0.06 | 0.07 0.04 | -1.33 -1.32", "O3 | -0.94 -1.77 -2.28 | -0.01 0.00 0.03 | 0.06 0.03 | -1.34 -1.36", "O4 | -1.61 0.79 0.13 | -0.16 0.02 -0.06 | 0.06 0.02 | -1.38 -1.38", "O5 | -1.52 0.72 -2.50 | 0.01 0.02 -0.01 | 0.04 0.02 | -1.37 -1.37", "O6 | -1.42 -1.82 0.27 | -0.01 0.00 0.02 | 0.03 0.02 | -1.38 -1.39", "Hf2 | -0.91 2.00 1.79 | 0.07 -0.11 -0.08 | 0.04 -0.08 | 2.73 2.66", "O7 | 0.02 1.04 3.39 | -0.02 0.05 0.07 | 0.01 -0.01 | -1.38 -1.38", "O8 | 0.87 -2.11 2.02 | 0.00 -0.06 -0.01 | 0.01 0.00 | -1.36 -1.36", "O9 | 0.93 2.84 1.90 | 0.01 0.03 0.02 | 0.01 -0.01 | -1.37 -1.37", "Hf3 | -2.59 2.30 -1.35 | 0.00 -0.01 0.00 | 0.01 0.01 | 2.78 2.78", "O10 | 3.65 -1.88 0.29 | -0.05 0.03 -0.01 | 0.00 0.00 | -1.38 -1.40", "O11 | 3.25 -1.80 2.89 | -0.03 0.02 0.00 | 0.00 0.00 | -1.40 -1.40", "O12 | -1.88 3.40 2.91 | 0.02 -0.02 -0.02 | 0.00 0.00 | -1.39 -1.40"]}, "curves_in_HSE06": {"columns": "x | Q in u½Å | the cell's energy in eV above its own minimum, of W_Hf–v_O(+2) | of W_Hf–v_O(+1). Brackets mark a point that the curve leaves out, as one charge's electrons are changing their state there or before it, and a dash one that wasn't obtained.", "points": ["-1.74 | -6.70 | 2.620 | –", "-1.32 | -5.08 | 1.424 | (3.502)", "-0.90 | -3.46 | 0.624 | 2.506", "-0.45 | -1.72 | 0.145 | 1.455", "0.00 | 0.00 | 0.000 | 0.692", "0.25 | 0.96 | 0.043 | 0.390", "0.50 | 1.92 | 0.175 | 0.175", "0.75 | 2.88 | 0.400 | 0.045", "1.00 | 3.84 | 0.724 | 0.000", "1.86 | 7.14 | 2.682 | 0.619", "2.27 | 8.71 | 4.101 | 1.413", "2.69 | 10.34 | 5.888 | 2.613"]}, "host_crystal": {"primitive_cell_Å": ["5.1136 0.0000 -0.0068", "0.0000 5.1816 0.0000", "-0.8647 0.0000 5.2237"], "supercell_matrix": [[-1, 2, -1], [1, 2, 1], [2, -1, -1]], "nearest_image_Å": 12.4, "means_over_directions_in_r²SCAN": {"optical_permittivity": 4.55, "static_permittivity": 17.6, "mean_longitudinal_optical_phonon_meV": 83}, "masses_of_one_band_and_valley_in_HSE06": {"electron": {"density_of_states": 1.6, "harmonic_mean": 1.3}, "hole": {"density_of_states": 3.1, "harmonic_mean": 2.7}}}, "notes_on_the_results": {"notes_with_values_in_HSE06_unless_they_name_another_method": ["This W_Hf–v_O(+2) lies 0.24 eV above the lowest that was found at that charge, and so is metastable. The level between the two charges' lowest states, which needs a change of site, is at 3.49 eV from the valence band's edge.", "This W_Hf–v_O(+1) lies 0.14 eV above the lowest that was found at that charge, which lies on site 1 of O's 2 kinds (4 Hf at a mean 2.20 Å in the crystal). The level between the two charges' lowest states, which needs a change of site, is at 3.49 eV from the valence band's edge."]}, "run_times": ["HSE06 relaxation and search for lower electronic states in our DFT code, 4 runs (143 atoms): 36 to 54 s each on one H100.", "HSE06 in our DFT code: both charges' relaxations, the points of both curves, and the searches for lower electronic states (143 atoms): 371 s on one H100.", "HSE06 relaxation of the perfect supercell, and band edges in the primitive cell, in our DFT code (144 atoms): 19 s on one H200.", "HSE06 electron–phonon couplings with the band edges in our DFT code (143 atoms): 228 s on one H100.", "DD-r²SCAN in our DFT code: both charges' relaxations, the points of both curves, and the searches for lower electronic states (143 atoms): 456 s on one H100.", "DD-r²SCAN relaxation of the perfect supercell, and band edges in the primitive cell, in our DFT code (144 atoms): 17 s on one H200.", "HISS in our DFT code: both charges' relaxations, the points of both curves, and the searches for lower electronic states (143 atoms): 439 s on one H100.", "HISS relaxation of the perfect supercell, and band edges in the primitive cell, in our DFT code (144 atoms): 49 s on one H200.", "r²SCAN in our DFT code: both charges' relaxations, the points of both curves, and the searches for lower electronic states (143 atoms): 1,947 s on 32 vCPUs (AMD EPYC 9755).", "r²SCAN relaxation of the perfect supercell, and band edges in the primitive cell, in our DFT code (144 atoms): 20 s on 32 vCPUs (AMD EPYC)."]}